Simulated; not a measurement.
{"formula": "LiY2TaO6", "space_group": "R3", "property": "relaxed structure and formation energy", "method": {"name": "r²SCAN", "program": "dft", "known_error": "On oxides and halides in our tests, it missed measured formation enthalpies by 0.07 eV per atom and volumes by 1% on average. Its competing phases and elements may have used any of our builds. Put on one zero, their energies agreed within 0.13 meV per atom in nine of ten, but about one magnetic run in fifty ended in another state."}, "notes": ["A learned potential took the relaxation's first steps, and DFT finished it. No distortion of lower symmetry was looked for, except any that an order of spins or orbitals brings, so the crystal may be unstable against one.", "The values with spin–orbit coupling rest on a further run, with no atom moved. All the others leave it out.", "The hull is built from a list of measured and predicted phases of these elements, in the same method. Most of those were relaxed by a learned potential and then loosely by DFT, which in a few left the potential's cell as it was.", "In our tests the cohesive energies of 22 transition metals missed by 0.4 eV per atom on average, and a compound carries its elements' errors in proportion.", "A label such as Y1 counts that element's sites, in the structure's order.", "The formation energy is relative to bcc Li, hcp Y (ferromagnetic in r²SCAN, unlike the real metal; the moments lower that metal by about 40 meV per Y atom), bcc Ta and O₂ molecules.", "Our list of phases has no other structure of this formula, so none was compared.", "In a wide-gap oxide of Ti, V, Nb, Ta, Mo or W, the gap in r²SCAN is typically 0 to 15% below the measured edge of absorption, by our tests."], "values": {"formation_energy_eV_per_atom": -3.381, "energy_above_hull_meV_per_atom": 66, "cohesive_energy_eV_per_atom": 6.86, "band_gap_eV": 5.03, "gap_is_direct": false, "least_direct_gap_eV": 5.08, "density_g_per_cm3": 5.95, "volume_Å3_per_atom": 12.89, "magnetic_order": "none", "formation_energy_with_spin_orbit_eV_per_atom": -3.38, "band_gap_with_spin_orbit_eV": 4.95, "least_direct_gap_with_spin_orbit_eV": 4.99, "dimensions_of_bonding": 3, "is_polar": true, "nearest_neighbours_Å": {"Ta–O": 1.93, "Li–O": 2.04, "Y–O": 2.21}, "neighbours": {"Li": "6 O (3 at 2.04 and 3 at 2.62 Å) [LiO₆ octahedron, uneven bonds, angles 71 to 110°]", "Y1": "6 O (3 at 2.21 and 3 at 2.35 Å) [YO₆ octahedron, angles 75 to 109°]", "Y2": "6 O (3 at 2.26 and 3 at 2.31 Å) [YO₆ octahedron, angles 71 to 106°]", "Ta": "6 O (3 at 1.93 and 3 at 2.07 Å) [TaO₆ octahedron, angles 81 to 99°]", "O1": "1 Li at 2.04 Å, 1 Ta at 2.07 Å and 2 Y at 2.21 and 2.31 Å", "O2": "1 Ta at 1.93 Å, 2 Y at 2.26 and 2.35 Å and 1 Li at 2.62 Å"}, "shortest_distances_of_other_pairs_Å": {"Y–Ta": 3.07, "Li–Y": 3.36, "Li–Ta": 3.77}, "lowest_mixture_of_other_formulas": [{"formula": "Y3TaO7", "space_group": "C222_1", "share_of_atoms": 0.733, "formation_energy_eV_per_atom": -3.715, "structure_is_from": "the Materials Project"}, {"formula": "Li3TaO4", "space_group": "C2/c", "share_of_atoms": 0.267, "formation_energy_eV_per_atom": -2.71, "structure_is_from": "the Materials Project"}], "energy_above_that_mixture_meV_per_atom": 66}, "structure": {"cell": {"a": 5.524, "c": 14.63}, "sites": [["Li", "3a", 0, 0, 0], ["Y", "3a", 0, 0, 0.2384], ["Y", "3a", 0, 0, 0.7388], ["Ta", "3a", 0, 0, 0.5287], ["O", "9b", 0.0202, 0.7296, 0.622], ["O", "9b", 0.0474, 0.3405, 0.1325]], "relaxed_in": "r²SCAN", "before_relaxation": {"source": "a calculated one from the Alexandria database", "space_group": "R3", "cell": {"a": 5.577, "c": 15.12}, "sites": [["Li", "3a", 0, 0, 0], ["Y", "3a", 0, 0, 0.2476], ["Y", "3a", 0, 0, 0.7486], ["Ta", "3a", 0, 0, 0.543], ["O", "9b", 0.0126, 0.7256, 0.6351], ["O", "9b", 0.0399, 0.3458, 0.149]]}}, "notes_on_the_results": {"notes": ["Through its 6 O, Li shares a face with 1 Y, edges with 3 Y, and corners with 3 Y and 6 Ta. Through its 6 O, Y1 shares a face with 1 Li, edges with 3 Ta, and corners with 3 Li and 6 Y (Y–O–Y 121 to 126°). Through its 6 O, Y2 shares a face with 1 Ta, edges with 3 Li, and corners with 6 Y (Y–O–Y 121 to 126°) and 3 Ta. Through its 6 O, Ta shares a face with 1 Y, edges with 3 Y, and corners with 6 Li and 3 Y.", "No moments survive from a start with parallel spins.", "The band gap is indirect, from a point near k = (0.38, −0.23, 0.85) to Γ. The least direct gap lies at a point near k = (0.42, −0.11, 0.11). Here k is in the reciprocal axes of the conventional cell."]}, "run_times": {"relaxation_and_ground_state": ["The learned potential PET-MAD, first guess at the structure, which DFT may not use (10 atoms): 23 s on 4 vCPUs (Intel Xeon).", "r²SCAN single point, 3 runs (10 atoms): from 5 s (4×4×4 k-mesh) to 11 s (7×7×7 k-mesh) on 4 vCPUs (Intel Xeon), summing to 24 s.", "r²SCAN relaxation (10 atoms, 4×4×4 k-mesh, 7 steps): 14 s on 4 vCPUs (Intel Xeon).", "r²SCAN single point with band energies, 3 runs (10 atoms, 4×4×4 k-mesh): from 9 s (bands at 89 k-points) to 13 s (bands at 60 k-points) on 4 vCPUs (Intel Xeon), summing to 33 s.", "r²SCAN+SOC single point with band energies (10 atoms, 4×4×4 k-mesh, bands at 12 k-points): 7 s on 16 vCPUs (Intel Xeon).", "Together these used 8.1 vCPU-minutes."]}}